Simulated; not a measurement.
{"formula": "Ba3Co2RuO9", "space_group": "Cm", "property": "Bader charges", "method": {"name": "r²SCAN+U (U = 2.3 eV on Co), with Bader's analysis of the density", "program": "our DFT code", "known_error": "In our tests on over 100 crystals, our DFT code's and VASP's mean charges of an element differed by 0.01 e in the median, and by about 0.3 e at most, in perchlorates, where our DFT code's match a calculation with all the electrons."}, "notes": ["Sites are numbered by element in the order of the structure's list, and are given only where an element's atoms differ by 0.05 e or more.", "A Bader charge is not an oxidation state: in a salt it's usually smaller, and in an alloy it also counts how the atoms share the space.", "Our own script averages the atoms' charges, and gives any maximum of the density on a bond between two like atoms of a non-metal or metalloid to those atoms.", "The remaining notes are on the crystal's structure and ground state.", "r²SCAN+U can choose the wrong magnetic order, or give one to a crystal that really has none.", "With a U, an order of the d orbitals can distort a crystal far more than it really does."], "caution": "The crystal's structure or ground state is in some doubt; see the notes after the results.", "structure": {"cell": {"a": 9.864, "b": 5.681, "c": 7.787, "beta": 114.71}, "sites": [["Ba", "2a", 0, 0, 0], ["Ba", "2a", 0.2104, 0, 0.6295], ["Ba", "2a", 0.4349, 0, 0.2996], ["Co", "2a", 0.7212, 0, 0.1603], ["Co", "2a", 0.8366, 0, 0.5038], ["Ru", "2a", 0.5985, 0, 0.7969], ["O", "2a", 0.5134, 0, 0.9864], ["O", "2a", 0.7202, 0, 0.6573], ["O", "2a", 0.9253, 0, 0.3304], ["O", "4b", 0.2055, 0.2819, 0.3276], ["O", "4b", 0.2375, 0.279, 0.9891], ["O", "4b", 0.4702, 0.2518, 0.6581]], "relaxed_in": "r²SCAN+U (U = 2.3 eV on Co)", "starting_structure": "a guess, made by putting other elements into another crystal's structure, and relaxing or resizing it with learned potentials"}, "values": {"mean_charges_e": {"Ba": 1.63, "Co": 1.56, "Ru": 2.03, "O": -1.11}, "charges_of_unlike_sites_e": {"Co1": 1.59, "Co2": 1.52, "O1": -1.1, "O2": -1.15, "O3": -1.12, "O4": -1.1, "O5": -1.09, "O6": -1.14}, "mean_basin_volumes_Å3": {"Ba": 21.9, "Co": 6.9, "Ru": 9.7, "O": 12.1}}, "ground_state": {"method": "r²SCAN+U", "program": "our DFT code", "energy_above_hull_meV_per_atom": 10, "magnetic_order": "antiferromagnetic"}, "notes_on_the_results": {"notes": ["The remaining notes are on the crystal's structure and ground state.", "The crystal's structure is within 0.1 Å of space group R3m.", "The crystal's relaxation began in space group R3m with 15 atoms in the primitive cell, and didn't keep that symmetry.", "Against the structure on which the magnetic orders were first compared, the lowest one's relaxation shifts atoms by up to 0.06 Å.", "The crystal has moments on Ru, which has no U, and in our tests on such compounds the gap in r²SCAN+U was typically a third of HSE06's.", "The ground state leaves out spin–orbit coupling, which is strong on Ru, and can change or remove the moments, and with them the order and any gap."]}, "run_times": {"this_property": ["Our DFT code, r²SCAN+U single point with Bader charges (30 atoms, 120 k-points, spin-polarised): 5.5 min on 16 vCPUs (AMD EPYC)."]}}